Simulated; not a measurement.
{"formula": "Na2CeUS4", "space_group": "P2/m", "property": "electric field gradients and quadrupole couplings", "method": {"name": "r²SCAN", "program": "dft", "known_error": "In our tests on 74 crystals, none a known magnet or with a U, 83 quadrupole couplings lay typically 10% from the measured ones, but small ones can be far off, and in four salts with nearly degenerate d orbitals Fe's Mössbauer splittings were mostly 1.6 to 3 times too large."}, "notes": ["The gradients are for atoms at rest. Vzz is the tensor's principal value of largest size. A coupling is the size of eQVzz/h, for the isotope's tabulated quadrupole moment Q (Stone, IAEA, INDC(NDS)-0833, 2021). A site's number counts its element's sites in the structure's order.", "Spin–orbit coupling is left out, which can move the gradients at and beside Ce and U. In our tests it moved some heavy elements' by next to nothing, and Bi's in Bi₂Se₃ by over half.", "The gradients are those of the magnetic state, whose order, uneven filling of the orbitals or slight distortion can give a site a gradient or an asymmetry that the structure's symmetry forbids. Where it makes a site's atoms differ, the largest is given. An NQR line leaves out the hyperfine field of that order, which would split it.", "The remaining notes are on the crystal's structure and ground state.", "r²SCAN leaves the 4f electron of trivalent Ce at the Fermi level, which can make an insulator a metal. A partly filled 4f shell has several states in r²SCAN, and a calculation can end in one that is up to 0.1 eV per atom above the lowest.", "A partly filled 5f shell has several states in r²SCAN, and a calculation can end in one that is up to 0.1 eV per atom above the lowest, with another gap and another ranking of the magnetic orders.", "The ground state's moments on uranium are the spins alone, without the orbital moments that spin–orbit coupling brings. The real moments on uranium, and their order, may be quite different, or they may vanish.", "r²SCAN puts the filled 5f levels of uranium too high and the empty ones too low, so the real gap may be much wider than r²SCAN's.", "r²SCAN can choose the wrong magnetic order, or give one to a crystal that really has none."], "caution": "Some of these results are doubtful; see the notes after them.", "values": {"sites": {"Na1": {"Vzz_1e21_V_per_m2": -0.05, "asymmetry": 0.54, "Vzz_axis": "at 44° to its shortest bond (to S)", "isotope": "23Na", "quadrupole_coupling_size_MHz": 0.125, "highest_NQR_line_MHz": 0.065}, "Na2": {"Vzz_1e21_V_per_m2": -0.05, "asymmetry": 0.53, "Vzz_axis": "at 48° to its shortest bond (to S)", "isotope": "23Na", "quadrupole_coupling_size_MHz": 0.126, "highest_NQR_line_MHz": 0.066}, "Ce": {"Vzz_1e21_V_per_m2": null}, "U": {"Vzz_1e21_V_per_m2": null}, "S1": {"Vzz_1e21_V_per_m2": null}, "S2": {"Vzz_1e21_V_per_m2": null}}}, "structure": {"cell": {"a": 7.157, "b": 4.127, "c": 7.05, "beta": 109.7}, "sites": [["Na", "1a", 0, 0, 0], ["Na", "1e", 0.5, 0.5, 0], ["Ce", "1f", 0, 0.5, 0.5], ["U", "1g", 0.5, 0, 0.5], ["S", "2m", 0.2496, 0, 0.7355], ["S", "2n", 0.2593, 0.5, 0.2661]], "relaxed_in": "r²SCAN", "starting_structure": "a calculated one from the Alexandria database"}, "ground_state": {"method": "r²SCAN", "program": "dft", "energy_above_hull_meV_per_atom": 0, "magnetic_order": "ferromagnetic", "kind_of_order_is_decided_in_this_method": false}, "notes_on_the_results": {"notes": ["In 10²¹ V/m², Vzz comes out as +4.09 (asymmetry 0.36) at Ce and +9.55 (asymmetry 0.13) at U. That isn't given as a value, since the f shell may be partly filled, and this calculation can't be relied on for which of its orbitals are filled.", "In 10²¹ V/m², Vzz comes out as +0.28 (asymmetry 0.83) at S1 and −0.33 (asymmetry 0.35) at S2. That isn't given as a value, since it changes much with the k-points.", "At Na1, a coarser mesh of k-points changes the gradient by 34%.", "At Na2, a coarser mesh of k-points changes the gradient by 26%.", "Where the asymmetry is near 1, Vzz's sign and axis say little.", "The remaining notes are on the crystal's structure and ground state.", "The magnetic order is undecided, since an order that lay near or below parallel spins in rougher runs has no final run on this structure."]}, "run_times": {"this_property": ["r²SCAN single point with electric field gradients, with its SCF unconverged, 2 runs (16 atoms, 504 k-points, spin-polarised): 22 to 40 min each on 16 vCPUs (Intel Xeon).", "r²SCAN single point with electric field gradients (16 atoms, 504 k-points, spin-polarised): 42 min on 32 vCPUs (Intel Xeon).", "r²SCAN single point with electric field gradients (16 atoms, 216 k-points, spin-polarised): 39 min on 16 vCPUs (Intel Xeon).", "Together these used 50 vCPU-hours."]}}